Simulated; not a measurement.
{"formula": "Rb3K2NpO6", "space_group": "C2/m", "property": "electric field gradients and quadrupole couplings", "method": {"name": "r²SCAN", "program": "dft", "known_error": "In our tests on 74 crystals, 83 quadrupole couplings of various elements lay typically 10% from the measured ones, and within 25% four times in five, though small ones can be far off."}, "notes": ["The gradients are for atoms at rest. Vzz is the tensor's principal value of largest size. A coupling is the size of eQVzz/h, for the isotope's tabulated quadrupole moment Q (Stone, IAEA, INDC(NDS)-0833, 2021). A site's number counts its element's sites in the structure's order. The gradients are calculated with harder PAW data than usual, which can change the gradients at elements other than Np by about a tenth.", "Spin–orbit coupling is left out, which can move the gradients at and beside Np. In our tests it moved some heavy elements' by next to nothing, and Bi's in Bi₂Se₃ by over half.", "The remaining notes are on the crystal's structure and ground state.", "Where empty 5f levels set the gap, that in r²SCAN can be far narrower than a hybrid functional's, and we haven't tested it against measurement.", "With spin–orbit coupling a gap in r²SCAN is usually too narrow, so it needn't be nearer the real one than the gap without."], "structure": {"cell": {"a": 6.565, "b": 11.238, "c": 6.605, "beta": 109.2}, "sites": [["Rb", "2a", 0, 0, 0], ["Rb", "4g", 0, 0.3253, 0], ["K", "4h", 0, 0.1654, 0.5], ["Np", "2d", 0, 0.5, 0.5], ["O", "4i", 0.3127, 0, 0.6912], ["O", "8j", 0.1901, 0.3722, 0.6888]], "relaxed_in": "r²SCAN", "starting_structure": "a calculated one from the Alexandria database"}, "values": {"sites": {"Rb1": {"Vzz_1e21_V_per_m2": -15.7, "asymmetry": 0.28, "isotope": "87Rb", "quadrupole_coupling_size_MHz": 50.6, "highest_NQR_line_MHz": 25.6}, "Rb2": {"Vzz_1e21_V_per_m2": -9.06, "asymmetry": 0.37, "isotope": "87Rb", "quadrupole_coupling_size_MHz": 29.3, "highest_NQR_line_MHz": 15.0}, "K": {"Vzz_1e21_V_per_m2": 3.71, "asymmetry": 0.09, "isotope": "39K", "quadrupole_coupling_size_MHz": 5.41, "highest_NQR_line_MHz": 2.71}, "Np": {"Vzz_1e21_V_per_m2": -4.04, "asymmetry": 0.5, "Vzz_axis": "at 66° to its shortest bond (to O)"}, "O1": {"Vzz_1e21_V_per_m2": 3.59, "asymmetry": 0.06, "isotope": "17O", "quadrupole_coupling_size_MHz": 2.22, "highest_NQR_line_MHz": 0.666}, "O2": {"Vzz_1e21_V_per_m2": 3.6, "asymmetry": 0.04, "isotope": "17O", "quadrupole_coupling_size_MHz": 2.23, "highest_NQR_line_MHz": 0.668}}}, "ground_state": {"method": "r²SCAN", "program": "dft", "energy_above_hull_meV_per_atom": 0, "magnetic_order": "none"}, "run_times": {"this_property": ["r²SCAN single point with electric field gradients (12 atoms, 192 k-points, 800 eV cutoff): 31 s on 4 vCPUs (AMD EPYC)."]}}